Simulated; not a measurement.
{"formula": "KCu2Cl4", "space_group": "Fddd", "property": "magnetic ordering temperature, exchange couplings and magnons", "method": {"name": "r²SCAN linear response, with a classical Monte Carlo", "program": "The DFT code and UppASD 6.0.2"}, "notes": ["These values belong to the calculated collinear order, which may well not be the real one, and another order would have others.", "The spins are turned slightly, with all the electrons free to relax, and the energy is mapped on E = −Σ J e·e over pairs of unit vectors, so a positive J favours parallel spins.", "The response leaves out the U with which the crystal was relaxed.", "The Curie–Weiss temperature is much rougher than an ordering temperature, and can have the wrong sign where couplings compete.", "A coupling's neighbours are the number of such pairs that an atom of its first site has, on average.", "The remaining notes are on the crystal's structure and ground state.", "r²SCAN+U+rVV10 can choose the wrong magnetic order, or give one to a crystal that really has none."], "caution": "Some of these results are doubtful; see the notes after them.", "structure": {"origin_choice": 2, "cell": {"a": 8.094, "b": 10.684, "c": 15.358}, "sites": [["K", "8a", 0.125, 0.125, 0.125], ["Cu", "16d", 0.5, 0.5, 0.5], ["Cl", "32h", 0.0314, 0.2861, 0.9732]], "relaxed_in": "r²SCAN+U+rVV10 (U = 3 eV on Cu)", "starting_structure": "a calculated one from the Alexandria database"}, "values": {"curie_temperature_K": 50, "mean_field_temperature_K": 73, "curie_weiss_temperature_K": 73, "model_keeps_the_order": true, "magnon_bandwidth_meV": 122, "spin_wave_stiffness_meV_Å2": 197, "exchange_stiffness_pJ_per_m": 0.48, "mean_spins_with_what_they_induce_μB": {"Cu": 0.5}, "chief_couplings": [{"pair": "Cu–Cu", "distance_Å": 3.35, "neighbours": 2, "J_meV": 1.85}, {"pair": "Cu–Cu", "distance_Å": 4.68, "neighbours": 2, "J_meV": 0.13}, {"pair": "Cu–Cu", "distance_Å": 6.63, "neighbours": 2, "J_meV": 0.37}, {"pair": "Cu–Cu", "distance_Å": 6.7, "neighbours": 2, "J_meV": 4.31}, {"pair": "Cu–Cu", "distance_Å": 6.7, "neighbours": 2, "J_meV": 0.5}, {"pair": "Cu–Cu", "distance_Å": 8.09, "neighbours": 2, "J_meV": 0.94}, {"pair": "Cu–Cu", "distance_Å": 8.26, "neighbours": 2, "J_meV": 1.27}]}, "ground_state": {"method": "r²SCAN+U+rVV10", "program": "dft", "energy_above_hull_meV_per_atom": 76, "magnetic_order": "ferromagnetic", "kind_of_order_is_decided_in_this_method": false}, "notes_on_the_results": {"notes": ["An oxide or a halide without a gap is often a false metal, whose couplings can be far from the real crystal's.", "In this calculation it is a metal.", "All of one atom's couplings add up to: Cu +19.0 meV. The model fades them out between 12 and 24 Å, and each sum is of the faded ones, though the chief couplings are given whole.", "In the model this order is stable against every small turn, so no spiral, canting or other order lies lower.", "In one direction its order has next to no stiffness, since its layers or chains are hardly coupled or since couplings cancel, and a lone layer or chain of such spins never quite orders. So the Monte Carlo's figure is only an estimate: the temperature at which the order spreads across the finite sample that was simulated, or across one of its layers. Whether and where the real crystal orders would depend on its anisotropy and on quantum fluctuations, which are left out.", "The magnons are from linear spin-wave theory without anisotropy. Their stiffness is the geometric mean of three principal values that run from 12 to 920 meV Å². The higher magnons would be broadened by the electrons' spin flips. The model holds these small moments at a fixed size, so its magnons may be far off.", "The response is on a k-mesh of 360 points, with a smearing of 0.1 eV.", "Moments this small change their size as they turn, which the model leaves out, so the temperatures may be wrong by a factor of two or more.", "A metal's distant couplings converge slowly. In our test on 142 metals of up to 16 atoms, by the force theorem, a k-mesh 1.5 times as fine, with the couplings faded out by 36 Å, changed the mean-field temperature by a median 1%. It changed those stiffnesses and magnon speeds that we would give as values by a median 3%, and one in ten by over 14%, and it reversed the order's stability against small turns in 9 of the metals.", "The remaining notes are on the crystal's structure and ground state.", "The magnetic order is undecided, since the lowest states are too close to rank with confidence.", "The crystal comes out as a metal with its U, which suits insulators: a U favours moments, and an order of charges or orbitals that would open a gap can be missed."]}, "run_times": {"this_property": ["r²SCAN single point (14 atoms, 48 k-points, spin-polarised, light settings): 39 s on 4 vCPUs (Intel Xeon).", "r²SCAN single point with exchange couplings (14 atoms, 360 k-points, spin-polarised): 4.0 min on 16 vCPUs (Intel Xeon).", "UppASD, classical Heisenberg Monte Carlo temperature scan with the model's ground state and spin waves (4 spins and 1,360 couplings per cell, supercells of some thousands of spins): 12 min on 2 vCPUs (Intel Xeon).", "Together these used 90 vCPU-minutes."]}}